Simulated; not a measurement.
{"formula": "CuSb2", "space_group": "P-3m1", "property": "Bader charges", "method": {"name": "r²SCAN+rVV10, with Bader's analysis of the density", "program": "our DFT code", "known_error": "In our tests on over 100 crystals, our DFT code's and VASP's mean charges of an element differed by 0.01 e in the median, and by about 0.3 e at most, in perchlorates, where our DFT code's match a calculation with all the electrons."}, "notes": ["A Bader charge is not an oxidation state: in a salt it's usually smaller, and in an alloy it also counts how the atoms share the space.", "Our own script averages the atoms' charges, and gives any maximum of the density on a bond between two like atoms of a non-metal or metalloid to those atoms.", "Electrons between the atoms, as in an electride, count as an atom's unless the density has a maximum there.", "The values leave out spin–orbit coupling."], "values": {"mean_charges_e": {"Cu": -0.2, "Sb": 0.1}, "mean_basin_volumes_Å3": {"Cu": 14.7, "Sb": 26.4}}, "structure": {"cell": {"a": 3.986, "c": 4.902}, "sites": [["Cu", "1a", 0, 0, 0], ["Sb", "2d", "1/3", "2/3", 0.2562]], "relaxed_in": "r²SCAN+rVV10", "starting_structure": "a calculated one from the Alexandria database"}, "ground_state": {"method": "r²SCAN+rVV10", "program": "our DFT code", "energy_above_hull_meV_per_atom": 109, "magnetic_order": "none"}, "notes_on_the_results": {"notes": ["The remaining notes are on the crystal's structure and ground state.", "Another structure of this formula, one built by analogy with a form of AuSb₂, in space group Pa-3, lies 19 meV per atom below the crystal."]}, "run_times": {"this_property": ["Our DFT code, r²SCAN+rVV10 single point with Bader charges (3 atoms, 3,888 k-points): 39 s on 4 vCPUs (Intel Xeon)."]}}